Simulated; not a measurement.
{"formula": "TlPb2Ta3O10", "space_group": "P4/mmm", "property": "effective masses", "method": {"name": "r²SCAN without spin–orbit coupling or phonons, as the bare bands' conductivity masses, averaged over each edge's carriers at 300 K", "program": "The DFT code and BoltzTraP2 26.3.1", "known_error": "In our tests against HSE06 with spin–orbit coupling, r²SCAN's mean masses were 8% off for the electrons of 12 semiconductors and 13% off for the holes of nine, which were mostly too light."}, "notes": ["A carrier's mass is the harmonic mean over directions.", "The distance to the next band is the least at one k-point, among the states within 0.1 eV of the edge.", "Spin–orbit coupling on its heavy atoms can change the masses markedly.", "Values are capped at 50 mₑ. A heavier mass is only rough, and the interpolation's noise can make it far too light.", "The remaining notes are on the crystal's structure and ground state.", "The gap in r²SCAN is typically 20 to 30% too narrow, by our tests."], "structure": {"cell": {"a": 3.936, "c": 15.293}, "sites": [["Tl", "1a", 0, 0, 0], ["Pb", "2g", 0, 0, 0.3523], ["Ta", "1d", 0.5, 0.5, 0.5], ["Ta", "2h", 0.5, 0.5, 0.2123], ["O", "2e", 0, 0.5, 0.5], ["O", "2h", 0.5, 0.5, 0.0964], ["O", "2h", 0.5, 0.5, 0.3702], ["O", "4i", 0, 0.5, 0.2374]], "relaxed_in": "r²SCAN", "starting_structure": "a calculated one, made by putting other elements into a structure from the Materials Project or the Crystallography Open Database and relaxing it with the learned potential PET-OMat"}, "values": {"electron_mass_mₑ": 0.46, "electron_masses_by_direction_mₑ": {"in the ab plane": 0.3, "along c": "over 50"}, "electron_density_of_states_mass_mₑ": 0.89, "effective_density_of_conduction_states_at_300_K_per_cm3": 2.1e+19, "conduction_bottom_at": "Z", "distance_to_the_next_conduction_band_eV": 0.2, "hole_mass_mₑ": 0.72, "hole_masses_by_direction_mₑ": {"in the ab plane": 0.51, "along c": 3.5}, "hole_density_of_states_mass_mₑ": 1.3, "effective_density_of_valence_states_at_300_K_per_cm3": 3.5e+19, "valence_top_at": "X", "distance_to_the_next_valence_band_eV": 0.13}, "ground_state": {"method": "r²SCAN", "program": "dft", "energy_above_hull_meV_per_atom": 51, "magnetic_order": "none"}, "notes_on_the_results": {"notes": ["Electrons, whose edge lies at Z: 0.30 mₑ in the ab plane and over 100000 along c, with a harmonic mean of 0.46. Their density-of-states mass, with all bands and valleys, is 0.89 mₑ. At the edge's own wavevector, the next band lies 0.22 eV higher. Among the states within 0.1 eV of the edge, that vertical distance falls to about 0.20 eV."]}, "run_times": {"this_property": ["r²SCAN single point with band energies, 2 runs (16 atoms, 36 k-points): 14 s (bands at 1 k-point) and 17 s (bands at 40 k-points) on 4 vCPUs (Intel Xeon).", "r²SCAN single point with band energies, 5 runs (16 atoms, 36 k-points): from 8 s (bands at 168 k-points) to 38 s (bands at 320 k-points) on 16 vCPUs, summing to 1.7 min.", "BoltzTraP2, band interpolation and Boltzmann transport (16 atoms, 6 bands, 360 irreducible k-points): 10 s on 4 vCPUs (AMD EPYC).", "Together these used 30 vCPU-minutes."]}}